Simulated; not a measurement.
{"formula": "SrAl12O19", "space_group": "P6_3mc", "property": "orbital make-up of the electronic states", "method": {"name": "r²SCAN, with Löwdin's projections of the states", "program": "our DFT code", "known_error": "In our tests on 61 crystals, our DFT code and VASP agreed within 0.05 eV on a centre and 1 point on a share nine times in ten, but another choice of orbitals often changes a share by 10 to 60% of itself, and typically moves a centre by 0.1 eV, or by 0.3 for an early metal's d and 0.7 for a metal's p."}, "notes": ["Our DFT code projects the states on free atoms' orbitals, made orthogonal by Löwdin's method, and our own script averages over energy, so counts and shares are approximate.", "A shell's centre is the mean energy of the middle 80% of its filled states, over all its element's atoms, and its marks are the means around their 10% and 90% points. Its count includes its share of the bonds, so a formally empty shell has one too.", "What a shell has below the lowest energy that is counted, as in the 2s bands of N, O and F, is left out, so its count can be short.", "Energies are from the valence-band top, and states are counted down to −12 eV. A shell may have gaps between its marks, so its centre is a mean and needn't be a level. Weight in a distant band can pull a mark far out, and the centre too.", "The shares of the highest filled and the lowest empty state are means over any states that are degenerate with them. Those within 0.3 eV can differ, since a flatter band nearby can outweigh that state.", "The empty d shell of Sr is projected on for the shares, and not for the counts.", "The d shell of Sr is wide enough to take in part of the neighbours' states, so its weight in the filled states can be too high.", "The remaining notes are on the crystal's structure and ground state.", "The gap in r²SCAN is typically 20 to 30% too narrow, by our tests."], "caution": "Some of these results are doubtful; see the notes after them.", "values": {"filled_shells": {"Al 3p": {"electrons_per_atom": 0.7, "centre_eV": -4.28, "lower_mark_eV": -6.4, "upper_mark_eV": -2.1}, "O 2p": {"electrons_per_atom": 5.2, "centre_eV": -3.09, "lower_mark_eV": -6.1, "upper_mark_eV": -0.8}}, "shares_within_0.3_eV_of_the_valence_band_top_percent": {"O 2p": 97, "Sr 4d": 1, "the rest": 2}, "shares_within_0.3_eV_of_the_conduction_band_bottom_percent": {"Al 3p": 9, "O 2p": 6, "the rest": 85}, "shares_of_the_highest_filled_state_percent": {"O 2p": 99, "the rest": 1}, "shares_of_the_lowest_empty_state_percent": {"Al 3p": 5, "O 2p": 3, "the rest": 92}}, "structure": {"cell": {"a": 5.567, "c": 22.023}, "sites": [["Sr", "2b", "1/3", "2/3", 0.0002], ["Al", "2a", 0, 0, 0.0132], ["Al", "2a", 0, 0, 0.2527], ["Al", "2b", "1/3", "2/3", 0.2807], ["Al", "2b", "1/3", "2/3", 0.4433], ["Al", "2b", "1/3", "2/3", 0.5621], ["Al", "2b", "1/3", "2/3", 0.7245], ["Al", "6c", 0.1676, 0.8324, 0.8612], ["Al", "6c", 0.1693, 0.8307, 0.1445], ["O", "2a", 0, 0, 0.1027], ["O", "2a", 0, 0, 0.3989], ["O", "2b", "1/3", "2/3", 0.1981], ["O", "2b", "1/3", "2/3", 0.8068], ["O", "6c", 0.1546, 0.8454, 0.7001], ["O", "6c", 0.1555, 0.8445, 0.3035], ["O", "6c", 0.1809, 0.8191, 0.5036], ["O", "6c", 0.4976, 0.5024, 0.1047], ["O", "6c", 0.4979, 0.5021, 0.9007]], "relaxed_in": "r²SCAN", "starting_structure": "a calculated one from the Alexandria database"}, "ground_state": {"method": "r²SCAN", "program": "our DFT code", "energy_above_hull_meV_per_atom": 0, "magnetic_order": "none"}, "notes_on_the_results": {"notes": ["The rest of the states lies in shells that aren't named, such as most elements' outer s, or in no orbital, as between the atoms. At the conduction-band bottom it is so large that the named shells are a poor description. Most metals' empty p shells aren't projected on, so their neighbours' counts and shares take in part of that weight."]}, "run_times": {"this_property": ["Our DFT code, r²SCAN single point with density of states, 2 runs (64 atoms, 75 k-points, 432-point k-mesh for the density of states): 1.8 to 2.2 min each on 16 vCPUs (AMD EPYC).", "Of these, the runs added for the analysis of the shells (methods run: r²SCAN) used 36 vCPU-minutes.", "Of these, the runs added for the analysis of the band edges (methods run: r²SCAN) used 29 vCPU-minutes.", "A calculation may also rest on runs that weren't added for it."]}}